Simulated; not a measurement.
{"formula": "Ag2SnTe3", "space_group": "Cc", "property": "spin–orbit splittings at the band edges", "method": {"name": "r²SCAN with spin–orbit coupling", "program": "dft", "known_error": "In our tests on 11 semiconductors with no atom heavier than tellurium, r²SCAN's split-off energies were typically 5% under the measured ones (in Carrier and Wei, arXiv:cond-mat/0403409), while its gaps are usually too narrow, and its spin splittings have had only one test against measurement (Sakano et al., arXiv:1205.3005)."}, "notes": ["The bands, and so the gap, were made self-consistent with spin–orbit coupling, with no atom moved.", "The remaining notes are on the crystal's structure and ground state.", "r²SCAN+rVV10 puts Cu's and Ag's filled d levels too high, so such a compound's gap is typically 0.6 to 1.1 eV too narrow, and can close."], "values": {"r²SCAN_gap_without_the_coupling_eV": 0.1, "r²SCAN_gap_with_the_coupling_eV": 0.0}, "measured": ["Measured on Ag2SnTe3 (phase not stated): band gap 0.08 eV (electrical)."], "structure": {"cell": {"a": 7.773, "b": 13.669, "c": 7.814, "beta": 108.41}, "sites": [["Ag", "4a", 0, 0.0878, 0], ["Ag", "4a", 0.0363, 0.2592, 0.5285], ["Sn", "4a", 0.0391, 0.414, 0.034], ["Te", "4a", 0.3881, 0.0813, 0.1495], ["Te", "4a", 0.4082, 0.249, 0.6565], ["Te", "4a", 0.4105, 0.4144, 0.131]], "relaxed_in": "r²SCAN+rVV10", "starting_structure": "a calculated one from the Open Quantum Materials Database"}, "ground_state": {"method": "r²SCAN+rVV10", "program": "dft", "energy_above_hull_meV_per_atom": 39, "magnetic_order": "none"}, "notes_on_the_results": {"notes": ["With the coupling any gap is under 0.05 eV in this functional, so there are no band edges to tell of.", "HSE06 with the coupling keeps a gap, of 0.20 eV."]}, "run_times": {"this_property": ["r²SCAN single point, 2 runs (12 atoms): 15 s (3×3×3 k-mesh) and 34 s (96 k-points) on 4 vCPUs (AMD EPYC).", "r²SCAN single point with band energies (12 atoms, 4×4×4 k-mesh, bands at 94 k-points): 33 s on 16 vCPUs (AMD EPYC).", "r²SCAN single point with band energies, 3 runs (12 atoms, 4×4×4 k-mesh): from 37 s (bands at 16 k-points) to 43 s (bands at 23 k-points) on 4 vCPUs (AMD EPYC), summing to 2.0 min.", "r²SCAN+SOC single point with band energies (12 atoms, 36 k-points, with a search for the band edges over many further k-points): 2.7 min on 16 vCPUs (AMD EPYC).", "Together these used 63 vCPU-minutes."]}}